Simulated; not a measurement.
{"formula": "Y4Sb3Te", "space_group": "Pm-3m", "property": "Bader charges", "method": {"name": "r²SCAN+rVV10, with Bader's analysis of the density", "program": "our DFT code", "known_error": "In our tests on over 100 crystals, our DFT code's and VASP's mean charges of an element differed by 0.01 e in the median, and by about 0.3 e at most, in perchlorates, where our DFT code's match a calculation with all the electrons."}, "notes": ["A Bader charge is not an oxidation state: in a salt it's usually smaller, and in an alloy it also counts how the atoms share the space.", "Our own script averages the atoms' charges, and gives any maximum of the density on a bond between two like atoms of a non-metal or metalloid to those atoms.", "Electrons between the atoms, as in an electride, count as an atom's unless the density has a maximum there.", "The values leave out spin–orbit coupling."], "values": {"mean_charges_e": {"Y": 1.72, "Sb": -1.8, "Te": -1.49}, "mean_basin_volumes_Å3": {"Y": 16.9, "Sb": 42.3, "Te": 40.3}}, "structure": {"cell": {"a": 6.169}, "sites": [["Y", "1a", 0, 0, 0], ["Y", "3c", 0, 0.5, 0.5], ["Sb", "3d", 0.5, 0, 0], ["Te", "1b", 0.5, 0.5, 0.5]], "relaxed_in": "r²SCAN+rVV10", "starting_structure": "a calculated one from the Alexandria database"}, "ground_state": {"method": "r²SCAN+rVV10", "program": "our DFT code", "energy_above_hull_meV_per_atom": 6, "magnetic_order": "none"}, "run_times": {"this_property": ["Our DFT code, r²SCAN+rVV10 single point with Bader charges (8 atoms, 500 k-points): 18 s on 4 vCPUs (Intel Xeon)."]}}